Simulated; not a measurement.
{"material": "amorphous SiO₂/largely crystalline HfO₂ with an oxide layer of 75% Sc and 25% Nb", "family": "dipole layers between amorphous silica and largely crystalline hafnia", "design": {"dopant": "Sc", "codopant": "Nb", "share": 25}, "added_cations_1e14_per_cm2": {"Nb": 1.81, "Sc": 5.44}, "method": "Learned potentials made this structure. NEP89 quenched the two films, and PET-MAD relaxed them, and then, with every mass set to 25 u, melted the middle of the stack at 5000 K, held it at 3200 K for 4.5 ps, cooled it to 1400 K in 9 ps and then to 100 K, and relaxed it. r²SCAN at 500 eV (PAW, Γ point, dipole correction) then relaxed it for up to 12 steps, towards 0.12 eV/Å. Atoms tagged 0 stayed where the potentials put them, and those tagged 2 moved as one body. The undoped stacks' and crystalline oxides' values were calculated beforehand in the DFT code, with the same PAW files. A threshold shift is the vacuum step of a blank, which is the same stack with a layer of HfO₂, less this stack's.", "check_against_measurements": "This method missed its check: for six elements, differences between mean shifts were 0.32 V off, where 0.25 was allowed and predicting no change gives 0.44. That supports a large change's direction, and not its size. The other quantities are unchecked. No measured shift was compared for Nb. Measured with Sc alone, in other stacks: −0.05 V for a whole film of its oxide, with fixed charge taken out (Adachi et al., ECS Transactions 11(4), 157, 2007).", "limits": "There is no silicon channel, gate metal or fixed charge, and the layer was put at the interface by hand. The potentials have no explicit long-range electrostatics. PET-MAD's energies favour large dipoles more than r²SCAN's do, so it probably exaggerates differences between layers. The slab's free faces can set its gap. The melt's height is fixed by an assumed volume for each oxide, which the added thickness mostly repeats.", "note": "This is one small glass. Its step scatters from glass to glass by 0.6 to 1.2 V, depending on the layer, so only the mean of many is a prediction. A state's shares are as the DFT code divides it among the atoms, and another division would give other shares.", "zero_of_the_shifts": "The blank only adds HfO₂ to HfO₂, which should shift nothing, yet its vacuum step lies 0.26 ± 0.05 V from that of the stack with no layer, for an unknown cause. So the zero of these shifts is unsure by about that much, and those from the blank were mostly more negative than the measured ones. This layer's mean shift is negative from the blank and positive from the stack with no layer, so the calculation doesn't show which way it moves a threshold.", "threshold_shift_of_all_cells_V": {"mean": -0.209, "standard_error": 0.058, "cells": 128, "mean_from_the_stack_with_no_layer": 0.055}, "r2SCAN": {"vacuum_step_hafnia_less_silica_eV": -1.774, "slab_gap_eV": 3.45, "highest_filled_state_shares": {"Si": 0.0, "O": 0.96, "Hf": 0.04, "Sc": 0.0, "Nb": 0.0}, "lowest_empty_state_shares": {"Si": 0.0, "O": 0.33, "Hf": 0.03, "Sc": 0.08, "Nb": 0.56}, "threshold_shift_V": 0.148, "largest_force_left_eV_per_angstrom": 0.103, "dopants": {"Nb": {"effective_coordination_number": 4.7, "oxygen_bond_angstrom": 1.908, "share_of_its_oxygens_on_Si": 0.11, "share_of_its_oxygens_on_Hf": 0.33}, "Sc": {"effective_coordination_number": 4.85, "oxygen_bond_angstrom": 2.085, "share_of_its_oxygens_on_Si": 0.35, "share_of_its_oxygens_on_Hf": 0.54}}, "Si_O_Si_bridges": 41, "oxygens_on_one_Si": 14, "O_O_bonds": 0}, "structure_from_the_learned_potentials": {"cell_angstrom": [10.5, 10.5, 29.0], "elements": "Si Si O O Si O O Si O Si Si Si O O O O Si Si O O O O Si O O O O O Si O Si O O O O O Si O Si O Si O O O O O O O O O Si O Si Si Si Si O Si O O O O O Si Si O O O O O O Si O O O O O O Hf O O O O O Hf O O Hf O Hf O O Hf O O O Hf Hf O Hf Hf O O Hf O O O O Hf Hf O Hf Hf Hf O O O O Hf O O O O O O O Hf O Hf Hf O O Hf O O O O Hf Hf Hf O Hf O O Sc Sc O Nb O O O Sc Sc Nb O Sc O O Sc O O O O O O O", "tags": "1001111011100101110100101010010110101001110001111110100011100001001110101122122121122222211111211212222112122221212111122211111121222121212111221111111111111111111111", "positions_angstrom": [[0.565, 4.726, 13.176], [10.06, 7.42, 6.289], [2.42, 7.739, 7.427], [4.331, 6.54, 11.64], [9.704, 10.455, 14.055], [0.244, 3.321, 9.313], [6.354, 5.335, 10.359], [6.4, 3.985, 6.835], [4.338, 9.265, 11.929], [9.18, 8.561, 16.304], [7.086, 0.748, 12.651], [7.18, 6.887, 5.982], [9.618, 8.591, 7.34], [8.411, 10.422, 13.07], [2.889, 2.609, 8.351], [0.751, 9.341, 9.767], [9.509, 2.552, 10.106], [7.659, 4.776, 9.577], [6.654, 5.325, 5.892], [2.635, 3.162, 15.263], [2.307, 5.9, 5.631], [6.117, 7.909, 5.252], [4.941, 5.097, 11.121], [0.992, 3.598, 6.825], [4.056, 4.326, 10.001], [8.722, 7.001, 5.423], [10.186, 5.053, 11.845], [6.251, 1.048, 8.399], [8.091, 9.01, 7.705], [7.322, 2.274, 13.23], [3.432, 8.661, 8.277], [2.034, 0.886, 10.609], [2.072, 8.086, 11.835], [0.709, 1.144, 8.272], [8.285, 3.571, 10.432], [4.889, 4.062, 7.405], [9.973, 6.192, 10.725], [2.571, 5.163, 8.106], [4.986, 8.916, 5.877], [3.323, 1.155, 13.095], [1.587, 0.16, 9.251], [9.903, 7.685, 11.487], [0.806, 8.001, 5.385], [0.138, 6.085, 7.049], [6.625, 2.439, 6.254], [5.745, 0.208, 13.434], [6.857, 0.719, 11.046], [10.091, 4.215, 14.369], [8.724, 1.419, 9.232], [0.872, 6.625, 9.962], [3.647, 7.955, 11.314], [2.778, 10.134, 8.27], [0.815, 8.078, 10.738], [1.266, 2.675, 8.16], [3.678, 4.028, 8.471], [6.469, 0.862, 6.774], [4.926, 4.176, 12.428], [4.178, 10.246, 13.221], [2.153, 0.954, 16.488], [7.447, 4.266, 8.034], [7.717, 10.283, 6.718], [4.834, 8.659, 7.483], [3.55, 8.438, 5.19], [7.38, 0.573, 9.51], [1.484, 5.181, 6.88], [7.299, 7.582, 7.468], [10.03, 1.895, 11.461], [7.764, 9.513, 9.208], [9.199, 9.961, 15.505], [5.354, 0.035, 5.849], [3.63, 8.056, 9.728], [2.321, 7.546, 5.812], [2.728, 2.751, 18.148], [10.473, 1.384, 14.188], [3.687, 4.346, 23.759], [6.133, 7.84, 23.806], [5.027, 0.792, 19.439], [6.452, 6.088, 21.994], [7.569, 0.84, 22.274], [5.061, 3.024, 15.043], [3.732, 6.085, 21.798], [3.396, 9.301, 14.343], [2.624, 7.82, 20.099], [8.986, 9.588, 21.797], [7.57, 4.339, 22.28], [8.94, 7.84, 23.755], [3.686, 0.841, 23.749], [2.321, 7.837, 22.276], [6.128, 0.836, 23.799], [1.246, 4.435, 18.449], [0.394, 9.472, 13.532], [5.393, 6.021, 18.088], [9.004, 9.527, 19.634], [10.395, 7.886, 19.944], [8.934, 0.842, 23.751], [7.267, 1.458, 16.047], [1.282, 7.765, 18.412], [10.234, 6.088, 23.383], [2.527, 6.073, 18.272], [2.321, 4.339, 22.28], [4.986, 9.586, 23.378], [6.451, 2.59, 21.992], [1.206, 9.589, 21.996], [6.64, 4.391, 18.503], [10.331, 0.604, 19.603], [6.131, 4.335, 23.81], [10.328, 4.3, 19.849], [8.98, 2.593, 21.798], [4.983, 6.087, 23.386], [2.318, 0.84, 22.279], [3.731, 2.596, 21.8], [9.217, 6.114, 19.712], [7.572, 7.838, 22.28], [4.056, 2.637, 19.761], [1.202, 6.088, 21.989], [7.428, 9.69, 18.331], [1.365, 6.067, 13.682], [7.818, 7.741, 20.003], [9.196, 2.475, 19.662], [8.938, 4.346, 23.756], [3.734, 9.586, 21.794], [1.201, 2.589, 21.989], [2.576, 1.031, 20.146], [4.803, 8.864, 17.724], [2.629, 4.295, 20.144], [7.836, 4.378, 20.177], [1.456, 0.99, 18.479], [10.494, 6.165, 18.066], [10.233, 9.587, 23.385], [4.016, 6.092, 19.677], [0.883, 7.836, 23.806], [0.877, 0.84, 23.808], [4.983, 2.588, 23.385], [7.971, 5.89, 18.104], [0.881, 4.336, 23.806], [5.187, 7.821, 19.962], [3.69, 7.839, 23.748], [6.552, 7.757, 18.206], [10.232, 2.589, 23.383], [1.37, 7.929, 14.354], [0.644, 4.462, 16.523], [4.038, 9.438, 19.644], [6.457, 9.587, 21.986], [8.98, 6.09, 21.798], [3.377, 9.569, 16.422], [1.206, 1.499, 12.271], [7.777, 2.656, 18.29], [6.969, 2.851, 15.006], [8.776, 5.954, 9.688], [10.002, 8.915, 17.701], [1.656, 3.513, 12.802], [6.593, 0.977, 18.077], [0.677, 2.717, 15.588], [3.837, 2.258, 16.491], [10.033, 7.426, 15.403], [3.624, 3.164, 13.437], [5.206, 2.912, 17.794], [1.942, 8.098, 16.252], [9.492, 5.489, 16.144], [4.727, 0.669, 16.421], [2.353, 9.618, 18.348], [7.746, 4.315, 15.864], [5.191, 4.315, 19.972], [7.889, 0.869, 20.171], [7.741, 7.875, 16.502], [0.15, 2.492, 17.98]]}, "structure_after_r2SCAN": {"cell_angstrom": [10.5, 10.5, 29.0], "elements": "Si Si O O Si O O Si O Si Si Si O O O O Si Si O O O O Si O O O O O Si O Si O O O O O Si O Si O Si O O O O O O O O O Si O Si Si Si Si O Si O O O O O Si Si O O O O O O Si O O O O O O Hf O O O O O Hf O O Hf O Hf O O Hf O O O Hf Hf O Hf Hf O O Hf O O O O Hf Hf O Hf Hf Hf O O O O Hf O O O O O O O Hf O Hf Hf O O Hf O O O O Hf Hf Hf O Hf O O Sc Sc O Nb O O O Sc Sc Nb O Sc O O Sc O O O O O O O", "tags": "1001111011100101110100101010010110101001110001111110100011100001001110101122122121122222211111211212222112122221212111122211111121222121212111221111111111111111111111", "positions_angstrom": [[0.75, 4.674, 13.106], [10.06, 7.42, 6.289], [2.42, 7.739, 7.427], [4.413, 6.525, 11.63], [9.868, 10.384, 13.988], [0.249, 3.336, 9.296], [6.421, 5.381, 10.307], [6.4, 3.985, 6.835], [4.479, 9.246, 11.823], [9.428, 8.469, 16.214], [7.246, 0.691, 12.607], [7.18, 6.887, 5.982], [9.618, 8.591, 7.34], [8.578, 10.358, 12.998], [2.889, 2.609, 8.351], [0.79, 9.371, 9.84], [9.534, 2.547, 10.096], [7.723, 4.776, 9.562], [6.654, 5.325, 5.892], [2.857, 3.082, 15.18], [2.307, 5.9, 5.631], [6.117, 7.909, 5.252], [5.028, 5.098, 11.08], [0.992, 3.598, 6.825], [4.097, 4.336, 9.991], [8.722, 7.001, 5.423], [10.362, 4.994, 11.779], [6.251, 1.048, 8.399], [8.091, 9.01, 7.705], [7.511, 2.223, 13.147], [3.432, 8.661, 8.277], [2.13, 0.919, 10.562], [2.175, 8.072, 11.845], [0.709, 1.144, 8.272], [8.311, 3.566, 10.442], [4.889, 4.062, 7.405], [10.091, 6.156, 10.694], [2.571, 5.163, 8.106], [4.986, 8.916, 5.877], [3.495, 1.098, 13.018], [1.604, 0.174, 9.25], [10.0, 7.62, 11.51], [0.806, 8.001, 5.385], [0.138, 6.085, 7.049], [6.625, 2.439, 6.254], [5.918, 0.13, 13.397], [6.921, 0.705, 11.025], [10.289, 4.162, 14.309], [8.742, 1.433, 9.202], [0.967, 6.656, 9.932], [3.737, 7.934, 11.278], [2.778, 10.134, 8.27], [0.892, 8.075, 10.762], [1.266, 2.675, 8.16], [3.678, 4.028, 8.471], [6.469, 0.862, 6.774], [5.092, 4.162, 12.373], [4.355, 10.203, 13.134], [2.393, 0.877, 16.382], [7.447, 4.266, 8.034], [7.717, 10.283, 6.718], [4.834, 8.659, 7.483], [3.55, 8.438, 5.19], [7.408, 0.578, 9.484], [1.484, 5.181, 6.88], [7.299, 7.582, 7.468], [10.115, 1.874, 11.417], [7.782, 9.512, 9.205], [9.373, 9.877, 15.436], [5.354, 0.035, 5.849], [3.636, 8.003, 9.699], [2.321, 7.546, 5.812], [3.007, 2.648, 18.051], [10.631, 1.317, 14.13], [4.011, 4.239, 23.652], [6.456, 7.734, 23.7], [5.316, 0.697, 19.31], [6.776, 5.982, 21.888], [7.893, 0.734, 22.168], [5.286, 2.94, 14.934], [4.055, 5.979, 21.692], [3.596, 9.238, 14.249], [2.935, 7.72, 19.987], [9.31, 9.481, 21.691], [7.893, 4.233, 22.174], [9.264, 7.734, 23.649], [4.01, 0.735, 23.643], [2.644, 7.731, 22.17], [6.451, 0.729, 23.693], [1.538, 4.342, 18.36], [0.566, 9.409, 13.478], [5.701, 5.926, 17.999], [9.296, 9.429, 19.527], [10.7, 7.791, 19.842], [9.257, 0.736, 23.644], [7.487, 1.392, 15.906], [1.584, 7.665, 18.298], [10.558, 5.982, 23.277], [2.833, 5.973, 18.166], [2.644, 4.233, 22.174], [5.309, 9.48, 23.272], [6.775, 2.484, 21.886], [1.53, 9.482, 21.89], [6.953, 4.281, 18.372], [10.628, 0.482, 19.492], [6.455, 4.229, 23.704], [10.634, 4.207, 19.76], [9.303, 2.487, 21.692], [5.307, 5.98, 23.28], [2.641, 0.734, 22.172], [4.054, 2.49, 21.693], [9.525, 6.016, 19.61], [7.896, 7.731, 22.174], [4.363, 2.544, 19.65], [1.525, 5.981, 21.883], [7.706, 9.596, 18.229], [1.571, 6.001, 13.604], [8.119, 7.637, 19.895], [9.483, 2.369, 19.556], [9.262, 4.239, 23.65], [4.057, 9.479, 21.687], [1.524, 2.482, 21.882], [2.876, 0.931, 20.042], [5.092, 8.76, 17.619], [2.938, 4.197, 20.036], [8.143, 4.266, 20.06], [1.745, 0.886, 18.389], [10.805, 6.072, 17.975], [10.556, 9.481, 23.279], [4.325, 5.989, 19.57], [1.206, 7.73, 23.7], [1.2, 0.734, 23.701], [5.306, 2.482, 23.279], [8.294, 5.778, 18.0], [1.204, 4.23, 23.7], [5.491, 7.729, 19.869], [4.013, 7.733, 23.642], [6.842, 7.66, 18.112], [10.555, 2.482, 23.277], [1.595, 7.871, 14.254], [0.887, 4.356, 16.444], [4.337, 9.336, 19.54], [6.78, 9.48, 21.88], [9.303, 5.984, 21.691], [3.648, 9.46, 16.327], [1.306, 1.487, 12.22], [8.052, 2.52, 18.193], [7.195, 2.816, 14.914], [8.88, 5.917, 9.672], [10.268, 8.81, 17.598], [1.833, 3.461, 12.736], [6.854, 0.867, 17.918], [0.911, 2.626, 15.523], [4.078, 2.168, 16.379], [10.29, 7.353, 15.31], [3.814, 3.095, 13.346], [5.474, 2.832, 17.658], [2.202, 8.004, 16.157], [9.735, 5.415, 16.073], [4.968, 0.575, 16.313], [2.655, 9.527, 18.238], [7.964, 4.238, 15.86], [5.502, 4.207, 19.854], [8.202, 0.758, 20.079], [8.009, 7.746, 16.412], [0.432, 2.399, 17.918]]}, "run_times": ["melt and quench of 2 cells with the learned potential PET-MAD, 64 runs (166 atoms): 2,977 to 4,756 s each on 4 vCPUs (AMD EPYC, Intel Xeon).", "r²SCAN relaxation, 128 runs (166 atoms): 106 to 1,069 s each on 16 vCPUs (AMD EPYC, Intel Xeon).", "HSE06 single point, 4 runs (166 atoms): 467 to 502 s each on 16 vCPUs (AMD EPYC)."]}